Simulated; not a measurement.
{"formula": "ZrTi2Nb6", "space_group": "C2/m", "property": "magnetic ground state among collinear orders", "method": {"name": "r²SCAN", "program": "dft", "known_error": "On metals with no moment on V to Ni or in an f shell in our tests, it told rightly whether a magnet has a net moment or is an antiferromagnet in 4 of 7, gave moments to 7 of 18 that have no magnetic order, and made weak magnets' moments several times too large. Its competing phases and elements may have used any of our builds. Put on one zero, their energies agreed within 0.13 meV per atom in nine of ten, but about one magnetic run in fifty ended in another state."}, "notes": ["The moments are spins alone, and a site's is that within a sphere whose radius is about 0.4 of its atom's shortest bond.", "A label such as Nb1 counts that element's sites, in the structure's order."], "caution": "Some of these results are doubtful; see the notes after them.", "values": {"magnetic_order": "antiferromagnetic", "kind_of_order_is_decided_in_this_method": false, "net_moment_μB_per_formula_unit": 0.0, "site_moments_μB": {"Ti": [0.44, -0.44], "Nb1": [0.04, -0.04], "Nb2": [0.11, -0.11], "Nb3": [0.11, -0.11]}, "list_of_orders": [{"order": "parallel spins", "energy_meV_per_magnetic_atom": 0}, {"order": "the ground state's order (spins opposed in none of the Ti–Ti pairs at 5.51 Å and all at 5.56 Å)", "energy_meV_per_magnetic_atom": 1.5}, {"order": "no moments", "energy_meV_per_magnetic_atom": 5.1}]}, "structure": {"cell": {"a": 10, "b": 4.689, "c": 7.247, "beta": 103.61}, "sites": [["Zr", "2a", 0, 0, 0], ["Ti", "4i", 0.1151, 0, 0.659], ["Nb", "4i", 0.224, 0, 0.3388], ["Nb", "4i", 0.326, 0, 0.0094], ["Nb", "4i", 0.4373, 0, 0.6604]], "relaxed_in": "r²SCAN", "starting_structure": "a calculated one from the Alexandria database"}, "ground_state": {"method": "r²SCAN", "program": "dft", "energy_above_hull_meV_per_atom": 55}, "notes_on_the_results": {"notes": ["By their coarse meshes of k-points, the list's energies can be several meV off.", "The magnetic order is undecided, since the lowest states are too close to rank with confidence. One of them has a net moment of 1.1 μB per formula unit, and the values are for another. Spins are parallel out to 5.52 Å, and opposed in all of the Ti–Ti pairs at 5.56 Å and in all at 5.92 Å. The spins form (001) layers 2.2 to 4.8 Å apart, two up and two down. DFT often gives a metal weak moments that the real one lacks, so this one's may not be real.", "This is the lowest state found from 13 collinear starts. The list's distances and energies, per Ti, are from rougher runs with fewer k-points, on the structure relaxed from parallel spins. With the two compared states relaxed and with the full k-points, this state lies 0.8 meV per Ti below parallel spins."]}}